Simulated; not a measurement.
{"formula": "La2SiO5", "space_group": "P2_1/c", "property": "point defect", "of": {"defect": "F on O's site", "site": ["O", "4e", 0.112, 0.1269, 0.9531]}, "method": {"name": "r²SCAN supercell at one k-point, searched from several starting structures in PBEsol, corrected for its size, and set against HSE06's band edges", "program": "VASP 6.6.1, with our DFT code for the band edges and the permittivity, and pydefect 0.10.1 for the correction", "known_error": "Twenty donors' levels were 0.15 eV from measured ones on average, but the seven deeper than 0.1 eV were 0.4 off and the worst 1.4; formation energies were 0.5 eV off for Schottky and Frenkel pairs, nearly all in halides, and a like calculation of neutral oxygen vacancies was 0.8 eV off."}, "notes": ["Only the nearest neighbours are listed, so longer bonds may be left out.", "The remaining notes are on the crystal's structure and ground state.", "The gap in r²SCAN is typically 20 to 30% too narrow, by our tests."], "caution": "Some of these results are doubtful; see the notes after them.", "values": {"stable_charges": null, "transition_levels": null, "formation_energy_with_fermi_level_at_valence_band_top_eV": null, "formation_energy_with_fermi_level_in_mid_gap_eV": null}, "structure": {"cell": {"a": 9.307, "b": 7.591, "c": 7.023, "beta": 108.86}, "sites": [["La", "4e", 0.0106, 0.125, 0.233], ["La", "4e", 0.3895, 0.1566, 0.0947], ["Si", "4e", 0.299, 0.5755, 0.0421], ["O", "4e", 0.112, 0.1269, 0.9531], ["O", "4e", 0.1207, 0.6313, 0.9944], ["O", "4e", 0.2916, 0.0725, 0.3674], ["O", "4e", 0.3656, 0.0372, 0.7515], ["O", "4e", 0.4087, 0.7412, 0.0529]], "relaxed_in": "r²SCAN", "starting_structure": "a calculated one from the Materials Project"}, "ground_state": {"method": "r²SCAN", "program": "our DFT code", "energy_above_hull_meV_per_atom": 0, "magnetic_order": "none"}, "notes_on_the_results": {"notes": ["At a charge of 0 the electron settles on La, whose empty 4f levels r²SCAN puts too low, so that charge's energy and levels aren't settled. A charge more negative than −1 would be unusual for this defect, and isn't counted. Its last electrons may be trapped on the host's atoms beside it. Each charge that seems stable turns on an energy that this method can't give, so none of the numbers below is settled.", "Charges from +1 to −3 were calculated, in a supercell of 64 atoms whose images lie 9.7 Å apart. There, at one mean-value k-point, away from Γ, VASP relaxed 19 defect structures with PBEsol, and then, with r²SCAN, the best at each charge that the defect held. A relaxation stops, often at its first step in the second functional, once it is predicted to gain under 4 meV more in the first or 8 meV in the second, and that gain is counted. One that runs out of steps may have up to 50 meV left. The size correction (after Kumagai and Oba) uses a static permittivity of 13.3 to 15.9 by axis. Of three sites it is on the one that is lowest at a charge of +1, by 0.77 and 1.18 eV in PBEsol. Its other charges were started only there, and on another site its levels may differ. Of the five sites that O has, only three were calculated.", "The band edges are HSE06's, by our DFT code, 6.2 eV apart. Aligned by the mean electrostatic potential, HSE06's valence-band top lies 0.71 eV below r²SCAN's, and its conduction-band bottom 0.40 eV above r²SCAN's, whose gap is 5.13 eV with the supercell's settings. Unless it is said below, a deep level stays put while those edges move, so its depth changes by that edge's shift.", "As the Fermi level rises through the gap, the defect's charge goes from +1 to 0, then −2, then −3. (+1/0) lies 5.09 eV above the valence-band top and 1.14 eV below the conduction-band bottom: its electron traps itself on a pair of La that were 3.66 Å apart. That comes from the closed shell's own orbital, counted from the band edge, which avoids the self-interaction that spreads such a carrier. This level moves with that edge, so HSE06's shift is no part of its depth. (0/−2) isn't settled: at a charge of −1, a further hole may well be held like the one before it, but this method can't show by how much. (−2/−3) lies 6.23 eV above the valence-band top and 0.01 eV below the conduction-band bottom.", "At a charge of +1, it has 4 La at 2.50 to 2.59 Å and 4 O at 2.79 to 3.03 Å, where O had 4 La at 2.39 to 2.46 Å and 4 O at 2.88 to 3.06 Å. At a charge of −2, with one unpaired electron and 58% of the atoms' spin on two La, it has 3 La at 2.31 to 2.55 Å and 1 O at 2.68 Å, where O had 4 La at 2.39 to 2.46 Å and 1 O at 2.88 Å, and lies 0.8 Å off the site. At a charge of −3, it has 3 La at 2.29 to 2.45 Å and 1 O at 2.58 Å, where O had 4 La at 2.39 to 2.46 Å and 1 O at 2.88 Å, and lies 0.9 Å off the site. At a charge of 0 the defect has the trapped electron. It is shared by two La, which close from 3.66 to 3.34 Å and hold 62% and 33% of its orbital.", "Formation energy: −0.76 eV with the Fermi level in mid-gap (−3.87 eV at the valence-band top and 0.94 eV at the conduction-band bottom), under the conditions of growth that favour the defect most, with chemical potentials, counted from the elements at 0 K, of −5.30 eV for F and −4.82 eV for O, in equilibrium with elemental Si, solid LaOF from the Materials Project and solid La₃Si₂O₈F (structure by analogy). Where the energy is below zero, the defect would form until it had moved the Fermi level.", "At a charge of 0 the defect can capture a hole from the valence-band top, which frees 5.09 eV. The atoms then move, by 3.7 amu^½ Å in mass-weighted distance, and give 1.00 eV to phonons, so the emission peaks at 4.09 eV. Of that relaxation, 0.36 eV is the correction for the cell's size, mostly for the ions' polarisation beyond it. The motion and its forces are only those within the cell. By the forces that set off that motion, the phonons' mean energy is 55 meV, and so the Huang–Rhys factor is 18. That makes the band 0.55 eV wide at half its height in the cold, and 0.62 eV at 300 K. The two states' parabolas cross 4.2 eV up, which is the classical barrier to capture without light. Any error in HSE06's gap passes into these energies.", "Much of the conduction-band bottom lies on La, whose 4f levels r²SCAN misplaces, so the defect's levels are less sure than usual. That near the conduction-band bottom, and at so high a charge, (−2/−3) may not lie in the gap at all, given the error of the correction for the cell's size.", "These further numbers aren't settled. A state at a charge of −1 isn't counted, since this method can't put a further, loosely held electron on the same footing as the trapped first one. If it is counted, then by r²SCAN's own states, at +1, 0, −1, −2 and −3, without the trapped one, the metastable (−1/−2) lies 1.09 eV below the conduction-band bottom, and (0/−2) lies 0.38 eV below the conduction-band bottom. A carrier in a wide orbital is counted from its band edge there, and moves with it from r²SCAN to HSE06. The energy of so spread an electron depends on the cell. At its one k-point, the perfect crystal's lowest empty level lies 0.07 eV above the conduction-band bottom.", "The remaining notes are on the crystal's structure and ground state.", "Learned potentials relaxed some other structures of this formula and put them higher, and DFT didn't calculate them, so one may still be lower."]}, "run_times": {"this_property": ["Our DFT code, r²SCAN single point (32 atoms, 24 k-points): 11 s on 4 vCPUs (AMD EPYC).", "Our DFT code, HSE06 single point with band energies (32 atoms, 12 k-points, bands at 4 k-points): 3.3 min on 16 vCPUs (AMD EPYC).", "Our DFT code, r²SCAN single point with band energies (32 atoms, 54 k-points, bands at 4 k-points): 13 s on 16 vCPUs (Intel Xeon).", "Our DFT code, r²SCAN DFPT Γ-point phonons, permittivity and Born charges with their ground state (32 atoms, 24 k-points, further k-points of its own for the field's response): 65 s on 16 vCPUs (AMD EPYC).", "pydefect, finite-size charge corrections, 28 runs: 2 to 5 s each on 4 vCPUs, summing to 69 s.", "Its runs, timed or not, include those on the perfect crystal, and any on an element, but not those behind its hull of competing phases."]}}